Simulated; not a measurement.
{"formula": "YRhCuAu", "space_group": "Pmmm", "property": "Bader charges", "method": {"name": "r²SCAN, with Bader's analysis of the density", "program": "our DFT code", "known_error": "In our tests on over 100 crystals, our DFT code's and VASP's mean charges of an element differed by 0.01 e in the median, and by about 0.3 e at most, in perchlorates, where our DFT code's match a calculation with all the electrons."}, "notes": ["A Bader charge is not an oxidation state: in a salt it's usually smaller, and in an alloy it also counts how the atoms share the space.", "Our own script averages the atoms' charges, and gives any maximum of the density on a bond between two like atoms of a non-metal or metalloid to those atoms.", "Electrons between the atoms, as in an electride, count as an atom's unless the density has a maximum there.", "The values leave out spin–orbit coupling."], "values": {"mean_charges_e": {"Y": 1.7, "Rh": -0.72, "Cu": -0.07, "Au": -0.91}, "mean_basin_volumes_Å3": {"Y": 13.0, "Rh": 19.2, "Cu": 13.9, "Au": 21.5}}, "structure": {"cell": {"a": 3.937, "b": 3.961, "c": 4.333}, "sites": [["Y", "1a", 0, 0, 0], ["Rh", "1f", 0.5, 0.5, 0], ["Cu", "1g", 0, 0.5, 0.5], ["Au", "1d", 0.5, 0, 0.5]], "relaxed_in": "r²SCAN", "starting_structure": "a calculated one from the Alexandria database"}, "ground_state": {"method": "r²SCAN", "program": "our DFT code", "energy_above_hull_meV_per_atom": 81, "magnetic_order": "none"}, "run_times": {"this_property": ["Our DFT code, r²SCAN single point with Bader charges (4 atoms, 3,120 k-points): 58 s on 4 vCPUs (Intel Xeon)."]}}